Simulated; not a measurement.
{"material": "amorphous SiO₂/largely crystalline HfO₂ with an oxide layer of 75% V and 25% Ti", "family": "dipole layers between amorphous silica and largely crystalline hafnia", "design": {"dopant": "V", "codopant": "Ti", "share": 25}, "added_cations_1e14_per_cm2": {"Ti": 1.81, "V": 5.44}, "method": "Learned potentials made this structure. NEP89 quenched the two films, and PET-MAD relaxed them, and then, with every mass set to 25 u, melted the middle of the stack at 5000 K, held it at 3200 K for 4.5 ps, cooled it to 1400 K in 9 ps and then to 100 K, and relaxed it. r²SCAN at 500 eV (PAW, Γ point, dipole correction) then relaxed it for up to 12 steps, towards 0.12 eV/Å. Atoms tagged 0 stayed where the potentials put them, and those tagged 2 moved as one body. The undoped stacks' and crystalline oxides' values were calculated beforehand in the DFT code, with the same PAW files. A threshold shift is the vacuum step of a blank, which is the same stack with a layer of HfO₂, less this stack's.", "check_against_measurements": "This method missed its check: for six elements, differences between mean shifts were 0.32 V off, where 0.25 was allowed and predicting no change gives 0.44. That supports a large change's direction, and not its size. The other quantities are unchecked. Measured with Ti alone, in other stacks: about +0.25 V for 1 nm of its oxide (Maeng et al., Applied Physics Letters 96, 082905, 2010). No measured shift was compared for V.", "limits": "There is no silicon channel, gate metal or fixed charge, and the layer was put at the interface by hand. The potentials have no explicit long-range electrostatics. PET-MAD's energies favour large dipoles more than r²SCAN's do, so it probably exaggerates differences between layers. The slab's free faces can set its gap. The melt's height is fixed by an assumed volume for each oxide, which the added thickness mostly repeats.", "note": "This is one small glass. Its step scatters from glass to glass by 0.6 to 1.2 V, depending on the layer, so only the mean of many is a prediction. A state's shares are as the DFT code divides it among the atoms, and another division would give other shares.", "zero_of_the_shifts": "The blank only adds HfO₂ to HfO₂, which should shift nothing, yet its vacuum step lies 0.26 ± 0.05 V from that of the stack with no layer, for an unknown cause. So the zero of these shifts is unsure by about that much, and those from the blank were mostly more negative than the measured ones. This layer's mean shift is negative from the blank and positive from the stack with no layer, so the calculation doesn't show which way it moves a threshold.", "threshold_shift_of_all_cells_V": {"mean": -0.222, "standard_error": 0.061, "cells": 125, "mean_from_the_stack_with_no_layer": 0.061}, "r2SCAN": {"vacuum_step_hafnia_less_silica_eV": -0.795, "slab_gap_eV": 1.709, "highest_filled_state_shares": {"O": 0.95, "Si": 0.0, "Hf": 0.05, "V": 0.0, "Ti": 0.0}, "lowest_empty_state_shares": {"O": 0.26, "Si": 0.02, "Hf": 0.0, "V": 0.68, "Ti": 0.05}, "threshold_shift_V": -0.495, "largest_force_left_eV_per_angstrom": 0.096, "dopants": {"Ti": {"effective_coordination_number": 4.67, "oxygen_bond_angstrom": 1.898, "share_of_its_oxygens_on_Si": 0.22, "share_of_its_oxygens_on_Hf": 0.33}, "V": {"effective_coordination_number": 3.82, "oxygen_bond_angstrom": 1.72, "share_of_its_oxygens_on_Si": 0.18, "share_of_its_oxygens_on_Hf": 0.5}}, "Si_O_Si_bridges": 44, "oxygens_on_one_Si": 8, "O_O_bonds": 0}, "structure_from_the_learned_potentials": {"cell_angstrom": [10.5, 10.5, 30.0], "elements": "O Si O Si O O O Si Si Si Si O O O O O O O Si O O O O O O O O Si Si O O O Si Si Si Si O O O O O Si O Si Si O O Si O O O Si Si Si O O Si O O O O O O O O O O Si Si O O Si O O O Hf Hf O O O O Hf Hf O O Hf O O O Hf Hf O Hf O O O O O O Hf Hf Hf O Hf Hf O O O O O O O O O Hf Hf Hf O O O O Hf Hf O O O Hf O O Hf O Hf Hf O Hf O O O O Hf O O O O O O V O O O V O O O O O Ti O V V O O O V O O O O O V Ti", "tags": "000111001000100001110011001000101100001100001110000111111100111110111110122111221122221221111121112222111211111111122221222222111121212122122222111111111111111111111111111", "positions_angstrom": [[5.39, 8.342, 5.915], [2.246, 3.444, 5.999], [2.34, 6.485, 7.983], [2.185, 8.899, 11.696], [9.191, 5.206, 10.773], [6.711, 1.685, 12.535], [1.194, 2.421, 5.281], [0.856, 8.887, 6.497], [7.928, 4.41, 10.147], [4.861, 2.137, 6.613], [2.404, 6.354, 6.354], [0.125, 1.775, 7.606], [9.532, 9.268, 10.481], [1.341, 10.381, 6.06], [5.27, 7.155, 8.23], [6.27, 3.005, 6.625], [5.158, 4.375, 8.474], [3.372, 3.63, 10.223], [1.364, 1.198, 11.305], [5.684, 6.819, 12.688], [3.773, 2.955, 5.706], [7.704, 4.504, 8.509], [7.733, 9.195, 15.807], [3.913, 6.075, 10.939], [3.962, 6.274, 5.985], [1.108, 8.76, 8.095], [2.26, 8.137, 10.265], [6.443, 4.4, 7.478], [5.823, 9.786, 6.529], [7.312, 9.922, 5.94], [7.403, 0.311, 10.353], [1.628, 7.661, 5.759], [8.091, 5.8, 15.045], [6.967, 1.756, 10.946], [0.986, 2.712, 8.586], [5.941, 8.342, 9.086], [6.418, 5.698, 6.486], [5.719, 9.681, 8.157], [2.429, 10.489, 11.464], [0.708, 8.763, 12.393], [4.353, 1.982, 8.164], [0.433, 1.247, 6.103], [5.031, 0.62, 6.055], [8.786, 10.09, 6.492], [9.904, 9.681, 11.995], [5.204, 8.35, 10.529], [3.403, 8.181, 12.477], [1.553, 7.498, 8.996], [9.752, 8.802, 6.229], [9.444, 0.815, 5.641], [1.853, 4.984, 5.664], [2.993, 4.811, 11.26], [0.159, 5.228, 10.152], [4.567, 7.378, 11.662], [10.414, 0.724, 11.842], [1.705, 2.448, 12.292], [6.667, 5.532, 12.614], [5.606, 2.348, 10.313], [0.121, 3.906, 9.234], [8.699, 10.322, 8.108], [7.525, 8.299, 9.328], [6.754, 5.121, 11.034], [8.051, 5.888, 13.408], [0.254, 6.643, 9.407], [1.443, 1.733, 9.794], [2.088, 3.343, 7.598], [1.416, 5.143, 11.17], [8.3, 9.72, 9.544], [4.604, 3.094, 9.31], [8.104, 2.845, 10.543], [8.174, 2.368, 17.239], [5.295, 6.881, 6.629], [1.69, 3.54, 14.913], [7.85, 0.539, 24.715], [7.522, 9.289, 22.901], [0.312, 5.882, 20.31], [4.975, 8.946, 20.65], [6.393, 7.545, 20.94], [10.291, 0.544, 24.664], [4.994, 9.295, 22.705], [1.084, 0.605, 21.104], [9.17, 8.0, 17.368], [1.16, 4.039, 23.19], [2.599, 4.037, 24.717], [5.04, 7.543, 24.663], [8.996, 5.789, 24.29], [5.087, 0.301, 16.589], [7.85, 4.039, 24.719], [2.273, 2.289, 22.902], [2.056, 2.326, 20.663], [1.997, 3.452, 17.032], [4.299, 9.946, 14.313], [3.638, 5.68, 20.427], [6.321, 0.368, 20.92], [2.6, 0.538, 24.716], [9.708, 0.447, 14.882], [7.35, 7.82, 18.19], [5.103, 5.714, 19.064], [7.522, 2.29, 22.903], [3.745, 5.788, 24.291], [3.746, 9.287, 24.29], [6.41, 4.04, 23.191], [1.951, 9.889, 18.95], [7.04, 5.778, 19.956], [5.968, 8.929, 17.185], [2.272, 9.289, 22.902], [6.386, 4.142, 20.978], [3.735, 3.617, 20.743], [5.348, 2.228, 18.51], [1.024, 4.026, 21.087], [0.968, 7.579, 21.132], [7.378, 4.887, 17.98], [3.611, 7.634, 20.812], [8.613, 4.285, 15.476], [5.346, 2.386, 20.519], [1.159, 0.539, 23.191], [8.996, 2.289, 24.292], [10.291, 4.044, 24.66], [10.245, 2.296, 22.706], [3.763, 1.021, 20.327], [7.851, 7.539, 24.716], [1.16, 7.539, 23.188], [8.995, 9.289, 24.291], [2.6, 7.537, 24.714], [10.244, 9.298, 22.704], [10.244, 5.798, 22.705], [3.391, 0.579, 18.249], [10.359, 4.124, 17.616], [8.018, 2.03, 19.87], [0.567, 9.316, 20.17], [2.272, 5.787, 22.902], [5.27, 5.514, 16.99], [6.41, 7.539, 23.19], [0.601, 1.61, 16.766], [6.409, 0.538, 23.19], [5.866, 3.128, 15.884], [7.523, 5.788, 22.904], [10.291, 7.544, 24.661], [4.779, 9.5, 18.75], [3.745, 2.288, 24.292], [4.995, 2.294, 22.708], [5.04, 4.043, 24.663], [5.041, 0.54, 24.662], [4.994, 5.797, 22.706], [2.486, 10.042, 16.45], [6.056, 4.196, 13.344], [8.709, 3.948, 17.193], [3.242, 1.935, 16.577], [9.178, 9.984, 19.855], [3.47, 4.718, 16.837], [3.453, 0.463, 15.196], [8.609, 9.586, 12.994], [7.158, 0.163, 18.123], [4.11, 2.104, 14.012], [6.579, 5.95, 15.532], [10.329, 7.551, 18.889], [5.984, 2.555, 14.026], [9.135, 6.761, 15.841], [7.766, 0.455, 19.721], [8.2, 10.334, 14.596], [2.107, 2.335, 18.722], [7.098, 1.127, 14.943], [4.84, 7.417, 16.809], [2.609, 3.008, 13.644], [3.245, 4.414, 12.844], [8.917, 5.511, 20.103], [10.382, 9.513, 16.829], [2.075, 5.603, 19.323], [1.853, 0.75, 14.454], [0.774, 0.217, 15.984], [6.288, 1.762, 17.009]]}, "structure_after_r2SCAN": {"cell_angstrom": [10.5, 10.5, 30.0], "elements": "O Si O Si O O O Si Si Si Si O O O O O O O Si O O O O O O O O Si Si O O O Si Si Si Si O O O O O Si O Si Si O O Si O O O Si Si Si O O Si O O O O O O O O O O Si Si O O Si O O O Hf Hf O O O O Hf Hf O O Hf O O O Hf Hf O Hf O O O O O O Hf Hf Hf O Hf Hf O O O O O O O O O Hf Hf Hf O O O O Hf Hf O O O Hf O O Hf O Hf Hf O Hf O O O O Hf O O O O O O V O O O V O O O O O Ti O V V O O O V O O O O O V Ti", "tags": "000111001000100001110011001000101100001100001110000111111100111110111110122111221122221221111121112222111211111111122221222222111121212122122222111111111111111111111111111", "positions_angstrom": [[5.39, 8.342, 5.915], [2.246, 3.444, 5.999], [2.34, 6.485, 7.983], [2.306, 8.864, 11.657], [9.234, 5.19, 10.784], [6.898, 1.692, 12.508], [1.194, 2.421, 5.281], [0.856, 8.887, 6.497], [7.978, 4.392, 10.139], [4.861, 2.137, 6.613], [2.404, 6.354, 6.354], [0.125, 1.775, 7.606], [9.598, 9.232, 10.426], [1.341, 10.381, 6.06], [5.27, 7.155, 8.23], [6.27, 3.005, 6.625], [5.158, 4.375, 8.474], [3.432, 3.614, 10.245], [1.491, 1.162, 11.266], [5.817, 6.796, 12.715], [3.773, 2.955, 5.706], [7.704, 4.504, 8.509], [8.126, 9.025, 15.744], [4.001, 6.062, 10.975], [3.962, 6.274, 5.985], [1.108, 8.76, 8.095], [2.347, 8.082, 10.239], [6.443, 4.4, 7.478], [5.823, 9.786, 6.529], [7.312, 9.922, 5.94], [7.444, 0.275, 10.346], [1.628, 7.661, 5.759], [8.494, 5.682, 15.012], [7.052, 1.74, 10.914], [0.986, 2.712, 8.586], [5.941, 8.342, 9.086], [6.418, 5.698, 6.486], [5.719, 9.681, 8.157], [2.549, 10.441, 11.363], [0.827, 8.726, 12.34], [4.353, 1.982, 8.164], [0.433, 1.247, 6.103], [5.031, 0.62, 6.055], [8.786, 10.09, 6.492], [10.034, 9.64, 11.925], [5.267, 8.334, 10.553], [3.506, 8.171, 12.488], [1.553, 7.498, 8.996], [9.752, 8.802, 6.229], [9.444, 0.815, 5.641], [1.853, 4.984, 5.664], [3.062, 4.808, 11.269], [0.202, 5.216, 10.169], [4.68, 7.349, 11.702], [10.537, 0.681, 11.783], [1.904, 2.334, 12.309], [6.826, 5.514, 12.66], [5.674, 2.327, 10.295], [0.121, 3.906, 9.234], [8.699, 10.322, 8.108], [7.535, 8.284, 9.298], [6.826, 5.072, 11.077], [8.25, 5.872, 13.389], [0.272, 6.641, 9.438], [1.505, 1.748, 9.775], [2.088, 3.343, 7.598], [1.479, 5.117, 11.162], [8.332, 9.687, 9.536], [4.646, 3.078, 9.318], [8.182, 2.816, 10.467], [8.743, 2.169, 17.073], [5.295, 6.881, 6.629], [2.007, 3.315, 14.956], [8.703, 0.328, 24.696], [8.375, 9.078, 22.882], [1.025, 5.683, 20.35], [5.795, 8.703, 20.659], [7.222, 7.315, 20.923], [11.144, 0.333, 24.645], [5.846, 9.084, 22.686], [1.886, 0.373, 21.089], [9.765, 7.712, 17.412], [2.012, 3.828, 23.171], [3.452, 3.827, 24.698], [5.893, 7.332, 24.644], [9.848, 5.578, 24.271], [5.639, 0.081, 16.647], [8.703, 3.828, 24.7], [3.125, 2.078, 22.883], [2.811, 2.124, 20.644], [2.492, 3.224, 17.028], [4.871, 10.078, 14.213], [4.331, 5.459, 20.467], [7.097, 0.177, 20.878], [3.453, 0.327, 24.697], [10.138, 0.214, 14.884], [7.922, 7.603, 18.192], [5.785, 5.433, 19.044], [8.375, 2.079, 22.884], [4.597, 5.577, 24.272], [4.598, 9.076, 24.271], [7.262, 3.829, 23.172], [2.603, 9.65, 18.901], [7.781, 5.547, 19.906], [6.525, 8.723, 17.184], [3.125, 9.078, 22.883], [7.163, 3.919, 20.946], [4.496, 3.409, 20.751], [6.048, 2.097, 18.481], [1.838, 3.848, 21.08], [1.757, 7.384, 21.106], [8.196, 4.699, 17.946], [4.437, 7.404, 20.858], [9.072, 4.16, 15.332], [6.101, 2.195, 20.496], [2.011, 0.328, 23.172], [9.849, 2.078, 24.273], [11.144, 3.833, 24.641], [11.098, 2.085, 22.687], [4.49, 0.857, 20.267], [8.703, 7.328, 24.697], [2.013, 7.328, 23.169], [9.848, 9.078, 24.272], [3.452, 7.326, 24.695], [11.096, 9.087, 22.686], [11.096, 5.587, 22.686], [4.032, 0.338, 18.243], [10.988, 3.903, 17.436], [8.761, 1.857, 19.755], [1.268, 9.122, 20.2], [3.125, 5.577, 22.883], [5.649, 5.388, 17.0], [7.262, 7.328, 23.171], [1.147, 1.303, 16.818], [7.262, 0.327, 23.171], [6.32, 2.972, 15.895], [8.375, 5.577, 22.885], [11.144, 7.333, 24.642], [5.432, 9.298, 18.802], [4.598, 2.077, 24.273], [5.847, 2.084, 22.689], [5.893, 3.832, 24.644], [5.893, 0.33, 24.643], [5.846, 5.587, 22.688], [2.985, 9.805, 16.348], [6.253, 4.191, 13.436], [9.316, 3.741, 17.029], [3.794, 1.706, 16.506], [9.895, 9.788, 19.797], [3.902, 4.538, 16.758], [3.848, 0.363, 15.162], [8.777, 9.529, 12.95], [7.811, -0.032, 18.083], [4.389, 2.136, 13.961], [7.03, 5.8, 15.635], [10.955, 7.283, 18.904], [6.282, 2.512, 14.049], [9.592, 6.609, 15.775], [8.492, 0.282, 19.636], [8.585, 10.208, 14.595], [2.769, 2.122, 18.702], [7.52, 1.025, 14.885], [5.264, 7.285, 16.873], [2.872, 2.926, 13.608], [3.344, 4.413, 12.846], [9.642, 5.24, 20.126], [10.876, 9.227, 16.779], [2.792, 5.441, 19.336], [2.249, 0.543, 14.403], [1.257, -0.042, 15.952], [6.863, 1.563, 16.955]]}, "run_times": ["melt and quench of 2 cells with the learned potential PET-MAD, 64 runs (171 atoms): 2,806 to 5,474 s each on 4 vCPUs (AMD EPYC, Intel Xeon).", "r²SCAN relaxation, 127 runs (171 atoms): 115 to 875 s each on 16 vCPUs (AMD EPYC, Intel Xeon).", "HSE06 single point, 4 runs (171 atoms): 516 to 1,240 s each on 16 vCPUs (AMD EPYC, Intel Xeon)."]}